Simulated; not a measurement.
{"formula": "Rb2BaMnI6", "space_group": "R-3", "property": "electric field gradients and quadrupole couplings", "method": {"name": "r²SCAN+U+rVV10 (U = 1.7 eV on Mn)", "program": "dft", "known_error": "In our tests on 74 crystals, none a known magnet or with a U, 83 quadrupole couplings lay typically 10% from the measured ones, but small ones can be far off, and in four salts with nearly degenerate d orbitals Fe's Mössbauer splittings were mostly 1.6 to 3 times too large."}, "notes": ["The gradients are for atoms at rest. Vzz is the tensor's principal value of largest size. A coupling is the size of eQVzz/h, for the isotope's tabulated quadrupole moment Q (Stone, IAEA, INDC(NDS)-0833, 2021).", "Spin–orbit coupling is left out, which can move the gradients at and beside I. In our tests it moved some heavy elements' by next to nothing, and Bi's in Bi₂Se₃ by over half.", "The gradients are those of the magnetic state, whose order, uneven filling of the orbitals or slight distortion can give a site a gradient or an asymmetry that the structure's symmetry forbids. Where it makes a site's atoms differ, the largest is given. An NQR line leaves out the hyperfine field of that order, which would split it.", "The remaining notes are on the crystal's structure and ground state.", "In our tests on five chlorides and bromides, the gap in r²SCAN with a U was up to 1.5 eV too narrow.", "With spin–orbit coupling a gap in r²SCAN+U+rVV10 is usually too narrow, so it needn't be nearer the real one than the gap without.", "r²SCAN+U+rVV10 can choose the wrong magnetic order, or give one to a crystal that really has none."], "caution": "The crystal's structure or ground state is in some doubt; see the notes after the results.", "structure": {"cell": {"a": 8.786, "c": 20.278}, "sites": [["Rb", "6c", 0, 0, 0.2714], ["Ba", "3a", 0, 0, 0], ["Mn", "3b", 0, 0, 0.5], ["I", "18f", 0.0347, 0.426, 0.2479]], "relaxed_in": "r²SCAN+U+rVV10 (U = 1.7 eV on Mn)", "starting_structure": "a calculated one from the Alexandria database"}, "values": {"sites": {"Rb": {"Vzz_1e21_V_per_m2": 1.92, "asymmetry": 0.0, "isotope": "87Rb", "quadrupole_coupling_size_MHz": 6.2, "highest_NQR_line_MHz": 3.1}, "Ba": {"Vzz_1e21_V_per_m2": 3.8, "asymmetry": 0.0, "isotope": "137Ba", "quadrupole_coupling_size_MHz": 21.7, "highest_NQR_line_MHz": 10.8}, "Mn": {"Vzz_1e21_V_per_m2": 0.28, "asymmetry": 0.0, "isotope": "55Mn", "quadrupole_coupling_size_MHz": 2.23, "highest_NQR_line_MHz": 0.669}, "I": {"Vzz_1e21_V_per_m2": 19.7, "asymmetry": 0.05, "Vzz_axis": "towards a neighbouring Mn", "isotope": "127I", "quadrupole_coupling_size_MHz": 327, "highest_NQR_line_MHz": 98.2}}}, "ground_state": {"method": "r²SCAN+U+rVV10", "program": "dft", "energy_above_hull_meV_per_atom": 66, "magnetic_order": "antiferromagnetic"}, "notes_on_the_results": {"notes": ["Among the atoms of I, Vzz lies along 3 different directions.", "By Löwdin's projections, I's p orbital along the axis of Vzz holds 1.77 electrons, and the two across it 1.90 each on average. These counts move charge from anions to cations, so they compare only between sites with like neighbours, and to about 0.03 electron. In our tests an imbalance of under 0.2 electron followed the gradient poorly.", "The remaining notes are on the crystal's structure and ground state.", "The spins lie 8.5 Å or more apart and hardly couple, so they would be paramagnetic at all but the lowest temperatures.", "The ground state's band edges weren't searched for again with spin–orbit coupling, so its gap with that may be too wide."]}, "run_times": {"this_property": ["r²SCAN+U+rVV10 single point with electric field gradients (20 atoms, 49 k-points, spin-polarised): 41 s on 16 vCPUs (Intel Xeon).", "r²SCAN+U+rVV10 single point (20 atoms, 49 k-points, spin-polarised): 79 s on 16 vCPUs (Intel Xeon).", "Together these used 32 vCPU-minutes."]}}